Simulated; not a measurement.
{"formula": "NdRh2B2C", "space_group": "I4/mmm", "property": "orbital make-up of the electronic states", "method": {"name": "r²SCAN, with Löwdin's projections of the states", "program": "our DFT code", "known_error": "In our tests on 61 crystals, our DFT code and VASP agreed within 0.05 eV on a centre and 1 point on a share nine times in ten, but another choice of orbitals often changes a share by 10 to 60% of itself, and typically moves a centre by 0.1 eV, or by 0.3 for an early metal's d and 0.7 for a metal's p."}, "notes": ["Our DFT code projects the states on free atoms' orbitals, made orthogonal by Löwdin's method, and our own script averages over energy, so counts and shares are approximate.", "A shell's centre is the mean energy of the middle 80% of its filled states, over all its element's atoms, and its marks are the means around their 10% and 90% points. Its count includes its share of the bonds, so a formally empty shell has one too.", "Energies are from the Fermi level, and states are counted down to −12 eV, or −17 for Nd 5d, B 2p and C 2p. A shell may have gaps between its marks, so its centre is a mean and needn't be a level. Weight in a distant band can pull a mark far out, and the centre too.", "Densities of states are of both spins, and are converged to about 5%, except beside narrow peaks and in dips. Those at the Fermi level are averaged over about 0.1 eV, so beside a steep edge they take in its tail.", "The rest of the states lies in shells that aren't named, such as most elements' outer s, or in no orbital, as between the atoms. Most metals' empty p shells aren't projected on, so their neighbours' counts and shares take in part of that weight.", "The d shell of Nd is wide enough to take in part of the neighbours' states, so its weight in the filled states and at the Fermi level can be too high.", "The remaining notes are on the crystal's structure and ground state.", "Nd is calculated as trivalent, with its 4f electrons held in the core, so their moment and levels are left out. Its PAW file is pslibrary's, regenerated with an added f projector that was set by agreement with VASP."], "values": {"filled_shells": {"Nd 5d": {"electrons_per_atom": 1.8, "centre_eV": -3.02, "lower_mark_eV": -9.1, "upper_mark_eV": -0.5}, "Rh 4d": {"electrons_per_atom": 8.2, "centre_eV": -2.54, "lower_mark_eV": -5.3, "upper_mark_eV": -0.7}, "B 2p": {"electrons_per_atom": 2.4, "centre_eV": -4.35, "lower_mark_eV": -8.1, "upper_mark_eV": -1.6}, "C 2p": {"electrons_per_atom": 3.3, "centre_eV": -4.12, "lower_mark_eV": -9.0, "upper_mark_eV": -0.6}}, "states_at_the_fermi_level_per_eV_per_atom": 0.32, "mean_states_per_eV_per_atom_in_ranges_from_the_fermi_level": {"−1.5 to 0 eV": 0.83, "−0.3 to 0 eV": 0.4, "0 to 0.3 eV": 0.25, "0 to 1.5 eV": 0.19}, "shares_at_the_fermi_level_percent": {"Rh 4d": 46, "B 2p": 17, "C 2p": 15, "Nd 5d": 14, "the rest": 7}, "states_at_the_fermi_level_per_eV_per_atom_of_its_element": {"Nd 5d": 0.28, "Rh 4d": 0.44, "B 2p": 0.17, "C 2p": 0.29}}, "structure": {"cell": {"a": 3.842, "c": 10.289}, "sites": [["Nd", "2a", 0, 0, 0], ["Rh", "4d", 0, 0.5, 0.25], ["B", "4e", 0, 0, 0.3543], ["C", "2b", 0, 0, 0.5]], "relaxed_in": "r²SCAN", "starting_structure": "a calculated one from the Materials Project"}, "ground_state": {"method": "r²SCAN", "program": "our DFT code", "energy_above_hull_meV_per_atom": 0, "magnetic_order_without_4f_moments": "none"}, "notes_on_the_results": {"notes": ["Within 1.5 eV of the Fermi level the density of states, per eV and atom and averaged over about 0.1 eV, is highest (1.14) at −0.80 eV. It stays above half of that from −1.93 to −0.38 eV. Within 1.5 eV of the Fermi level it is lowest (0.15) at +0.70 eV."]}, "run_times": {"this_property": ["Our DFT code, r²SCAN single point with density of states (6 atoms, 10×10×10 k-mesh, 18×18×18 k-mesh for the density of states): 9 s on 16 vCPUs (AMD EPYC)."]}}